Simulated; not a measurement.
{"formula": "NbSBr3", "space_group": "C2/c", "property": "spin–orbit splittings at the band edges", "method": {"name": "r²SCAN with spin–orbit coupling", "program": "dft", "known_error": "In our tests on 11 semiconductors with no atom heavier than tellurium, r²SCAN's split-off energies were typically 5% under the measured ones (in Carrier and Wei, arXiv:cond-mat/0403409), while its gaps are usually too narrow, and its spin splittings have had only one test against measurement (Sakano et al., arXiv:1205.3005)."}, "notes": ["The bands, and so the gap, were made self-consistent with spin–orbit coupling, with no atom moved.", "The crystal has an inversion, which with time reversal keeps every level twofold, so no band's spins are split.", "Coordinates of k are in the reciprocal axes of the conventional cell."], "caution": "The crystal's structure or ground state is in some doubt; see the notes after the results.", "values": {"r²SCAN_gap_without_the_coupling_eV": 1.08, "r²SCAN_gap_with_the_coupling_eV": 1.08, "valence_top_at": "zone-boundary point k = (0, 1, 0)", "conduction_bottom_at": "near k = (0.61, 0, 0)", "valence_spin_splitting_meV": 0, "valence_spin_splitting_coefficient_α_eV_Å": 0, "conduction_spin_splitting_meV": 0, "conduction_spin_splitting_coefficient_α_eV_Å": 0}, "structure": {"cell": {"a": 6.658, "b": 13.161, "c": 12.736, "beta": 98.81}, "sites": [["Nb", "8f", 0.0728, 0.0627, 0.1525], ["S", "8f", 0.1425, 0.1968, 0.2924], ["Br", "8f", 0.1552, 0.1006, 0.5336], ["Br", "8f", 0.1283, 0.3549, 0.912], ["Br", "8f", 0.2494, 0.05, 0.8062]], "relaxed_in": "r²SCAN+rVV10", "starting_structure": "a calculated one from the Alexandria database"}, "ground_state": {"method": "r²SCAN+rVV10", "program": "dft", "energy_above_hull_meV_per_atom": 21, "magnetic_order": "none"}, "notes_on_the_results": {"notes": ["Without the coupling, neither edge is a threefold level that lies clear of the other bands, so no split-off energy is given.", "The remaining notes are on the crystal's structure and ground state.", "At its size, the gap in r²SCAN+rVV10 is typically 20 to 40% too narrow, by our tests, and can be under half the real one."]}, "run_times": {"this_property": ["r²SCAN single point (20 atoms, 24 k-points): 20 s on 4 vCPUs (Intel Xeon).", "r²SCAN single point (20 atoms, 75 k-points): 14 s on 16 vCPUs (Intel Xeon).", "r²SCAN single point with band energies, 2 runs (20 atoms, 24 k-points): 9 s (bands at 24 k-points) and 31 s (bands at 69 k-points) on 16 vCPUs (Intel Xeon).", "r²SCAN+SOC single point with band energies (20 atoms, 24 k-points, with a search for the band edges over many further k-points): 29 s on 16 vCPUs (Intel Xeon).", "Together these used 23 vCPU-minutes."]}}